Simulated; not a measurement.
{"formula": "C6H10ClNO", "space_group": "C2/c", "property": "orbital make-up of the electronic states", "method": {"name": "r²SCAN+rVV10, with Löwdin's projections of the states", "program": "our DFT code", "known_error": "In our tests on 61 crystals, our DFT code and VASP agreed within 0.05 eV on a centre and 1 point on a share nine times in ten, but another choice of orbitals often changes a share by 10 to 60% of itself, and typically moves a centre by 0.1 eV, or by 0.3 for an early metal's d and 0.7 for a metal's p."}, "notes": ["Our DFT code projects the states on free atoms' orbitals, made orthogonal by Löwdin's method, and our own script averages over energy, so counts and shares are approximate.", "A shell's centre is the mean energy of the middle 80% of its filled states, over all its element's atoms, and its marks are the means around their 10% and 90% points. Its count includes its share of the bonds, so a formally empty shell has one too.", "Energies are from the valence-band top, and states are counted down to −12 eV. A shell may have gaps between its marks, so its centre is a mean and needn't be a level. Weight in a distant band can pull a mark far out, and the centre too.", "The shares of the highest filled and the lowest empty state are means over any states that are degenerate with them. Those within 0.3 eV can differ, since a flatter band nearby can outweigh that state.", "The rest of the states lies in shells that aren't named, such as most elements' outer s, or in no orbital, as between the atoms.", "The remaining notes are on the crystal's structure and ground state.", "In a crystal of molecules, the gap in r²SCAN+rVV10 was typically 35 to 45% narrower than by G₀W₀ in our tests."], "caution": "Some of these results are doubtful; see the notes after them.", "values": {"filled_shells": {"C 2p": {"electrons_per_atom": 2.9, "centre_eV": -4.59, "lower_mark_eV": -8.8, "upper_mark_eV": -1.8}, "H 1s": {"electrons_per_atom": 0.7, "centre_eV": -4.75, "lower_mark_eV": -9.8, "upper_mark_eV": -1.8}, "O 2p": {"electrons_per_atom": 4.7, "centre_eV": -2.58, "lower_mark_eV": -6.4, "upper_mark_eV": -0.2}, "N 2p": {"electrons_per_atom": 3.9, "centre_eV": -4.83, "lower_mark_eV": -10.2, "upper_mark_eV": -0.2}, "Cl 3p": {"electrons_per_atom": 5.2, "centre_eV": -2.23, "lower_mark_eV": -5.6, "upper_mark_eV": -1.0}}, "shares_within_0.3_eV_of_the_valence_band_top_percent": {"O 2p": 45, "N 2p": 30, "C 2p": 13, "Cl 3p": 5, "H 1s": 5, "the rest": 2}, "shares_within_0.3_eV_of_the_conduction_band_bottom_percent": {"C 2p": 43, "Cl 3p": 18, "O 2p": 13, "N 2p": 9, "H 1s": 3, "the rest": 15}, "shares_of_the_highest_filled_state_percent": {"O 2p": 60, "C 2p": 15, "Cl 3p": 13, "N 2p": 7, "H 1s": 2, "the rest": 3}, "shares_of_the_lowest_empty_state_percent": {"C 2p": 42, "Cl 3p": 16, "O 2p": 12, "N 2p": 10, "H 1s": 3, "the rest": 17}}, "structure": {"cell": {"a": 18.074, "b": 7.19, "c": 10.82, "beta": 102.02}, "sites": [["C", "8f", 0.0893, 0.2347, 0.3792], ["C", "8f", 0.1104, 0.0306, 0.4022], ["C", "8f", 0.1073, 0.038, 0.0342], ["C", "8f", 0.1403, 0.3742, 0.4624], ["C", "8f", 0.1471, 0.3608, 0.6046], ["C", "8f", 0.1909, 0.1942, 0.6691], ["H", "8f", 0.031, 0.2564, 0.3902], ["H", "8f", 0.0544, 0.0049, 0.56], ["H", "8f", 0.0714, 0.0543, 0.8338], ["H", "8f", 0.0899, 0.2697, 0.281], ["H", "8f", 0.1088, 0.1898, 0.0365], ["H", "8f", 0.1208, 0.5147, 0.4333], ["H", "8f", 0.1672, 0.0038, 0.3856], ["H", "8f", 0.1761, 0.483, 0.6508], ["H", "8f", 0.1981, 0.3643, 0.4464], ["H", "8f", 0.2053, 0.0802, 0.1794], ["O", "8f", 0.247, 0.2221, 0.7556], ["N", "8f", 0.1711, 0.0221, 0.6314], ["Cl", "8f", 0.0548, 0.3663, 0.6474]], "relaxed_in": "r²SCAN+rVV10", "starting_structure": "a measured one from the Crystallography Open Database"}, "ground_state": {"method": "r²SCAN+rVV10", "program": "our DFT code", "energy_above_hull_meV_per_atom": 181, "magnetic_order": "none"}, "notes_on_the_results": {"notes": ["What a shell has below the lowest energy that is counted, as in the 2s bands of N, O and F, is left out, so its count can be short. That limit may run through a band here, so the marks and centres of N 2p may depend on it.", "The remaining notes are on the crystal's structure and ground state.", "Its volume ends 8% smaller than in the measured structure from which it began. The calculation leaves out thermal and zero-point expansion."]}, "run_times": {"this_property": ["Our DFT code, r²SCAN+rVV10 single point with density of states (76 atoms, 48 k-points, 486-point k-mesh for the density of states): 4.2 min on 16 vCPUs (AMD EPYC)."]}}